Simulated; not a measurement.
{"formula": "CaPtF6", "space_group": "R-3", "property": "surface energy and band edges", "of": {"face": "(1 0 -1 1)", "termination": "half a plane of Ca, with F at 0.54 Å beneath it as cut"}, "method": {"name": "r²SCAN on a slab", "program": "dft"}, "notes": ["The cut leaves half of one plane on each side, and a face that ends in a whole plane can have very different values.", "The cut breaks 11.1 Ca–F (2.26 Å) bonds per nm², for the two new faces together.", "The slab is bare and stoichiometric. A learned potential (PET-OMat) chose its cut and starting positions, from which r²SCAN relaxed it, with its middle held.", "The values leave out spin–orbit coupling.", "The remaining notes are on the crystal's structure and ground state.", "In our tests on compounds of Rh, Ir, Pd, Pt or Au with oxygen or a halogen, the gap in r²SCAN was typically 30 to 50% narrower than HSE06's, which may itself be too wide.", "With spin–orbit coupling a gap in r²SCAN is usually too narrow, so it needn't be nearer the real one than the gap without."], "caution": "Some of these results are doubtful; see the notes after them.", "values": {"surface_energy_J_per_m2": null, "ionisation_energy_eV": null, "electron_affinity_eV": null}, "structure": {"cell": {"a": 5.222, "c": 14.867}, "sites": [["Ca", "3a", 0, 0, 0], ["Pt", "3b", 0, 0, 0.5], ["F", "18f", 0.0329, 0.3673, 0.2437]], "relaxed_in": "r²SCAN", "starting_structure": "a measured one from the Crystallography Open Database", "slab": {"atoms": 48, "thickness_A": 13.0, "surface_cell": {"a": 5.22, "b": 10.36, "gamma": 90.0}}}, "ground_state": {"method": "r²SCAN", "program": "dft", "energy_above_hull_meV_per_atom": 0, "magnetic_order": "none"}, "notes_on_the_results": {"notes": ["More than 3.5 Å below the face, neighbouring atoms move 1.0 Å against each other as the slab relaxes, so it may no longer be a piece of this crystal. So its figures are unreliable, and none is given as a value."], "on_the_method": {"known_error": "None applies, since it gives no value."}}, "run_times": {"this_property": ["The learned potential PET-OMat, first guess at the structure, which DFT may not use (8 atoms): 10 s on 4 vCPUs (Intel Xeon).", "The learned potential PET-OMat, screening and relaxations of candidate slabs, 3 runs (at most 128 atoms): from 2.2 min (1 face) to 15 min (14 faces) on 16 vCPUs (AMD EPYC), summing to 20 min.", "r²SCAN relaxation in a fixed cell, 4 runs (cell with vacuum): from 14 s (24 atoms, 12 k-points, 7 steps) to 47 s (48 atoms, 8 k-points, 10 steps) on 16 vCPUs (AMD EPYC), summing to 2.2 min.", "r²SCAN single point, 4 runs (cell with vacuum): from 11 s (24 atoms, 16 k-points) to 25 s (48 atoms, 8 k-points) on 16 vCPUs (AMD EPYC), summing to 76 s.", "r²SCAN single point, 4 runs: from 8 s (8 atoms, 112 k-points) to 19 s (24 atoms, 9 k-points, cell with vacuum) on 4 vCPUs (AMD EPYC), summing to 58 s.", "r²SCAN single point with band energies (40 atoms, 16 k-points, bands at 38 k-points, cell with vacuum): 47 s on 16 vCPUs (AMD EPYC).", "r²SCAN single point with band energies, 2 runs (8 atoms, bands at 1 k-point): 5 s (4×4×4 k-mesh) and 6 s (50 k-points) on 4 vCPUs (AMD EPYC).", "HSE06 single point with band energies (8 atoms, 50 k-points, bands at 3 k-points): 9 s on 16 vCPUs (AMD EPYC).", "HSE06 single point (24 atoms, 9 k-points, cell with vacuum): 4.5 min on 16 vCPUs (AMD EPYC).", "Together these used 7.8 vCPU-hours.", "These runs were for 3 cuts of its faces together."]}}